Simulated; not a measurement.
{"formula": "NbNiSb", "space_group": "Pnma", "property": "Bader charges", "method": {"name": "r²SCAN, with Bader's analysis of the density", "program": "our DFT code", "known_error": "In our tests on over 100 crystals, our DFT code's and VASP's mean charges of an element differed by 0.01 e in the median, and by about 0.3 e at most, in perchlorates, where our DFT code's match a calculation with all the electrons."}, "notes": ["A Bader charge is not an oxidation state: in a salt it's usually smaller, and in an alloy it also counts how the atoms share the space.", "Our own script averages the atoms' charges, and gives any maximum of the density on a bond between two like atoms of a non-metal or metalloid to those atoms.", "Electrons between the atoms, as in an electride, count as an atom's unless the density has a maximum there.", "The values leave out spin–orbit coupling."], "values": {"mean_charges_e": {"Nb": 0.96, "Ni": -0.56, "Sb": -0.41}, "mean_basin_volumes_Å3": {"Nb": 15.7, "Ni": 13.4, "Sb": 20.5}}, "structure": {"cell": {"a": 6.644, "b": 3.849, "c": 7.763}, "sites": [["Nb", "4c", 0.0032, 0.25, 0.1575], ["Ni", "4c", 0.1948, 0.25, 0.5984], ["Sb", "4c", 0.3145, 0.25, 0.8979]], "relaxed_in": "r²SCAN", "starting_structure": "a calculated one from the Alexandria database"}, "ground_state": {"method": "r²SCAN", "program": "our DFT code", "energy_above_hull_meV_per_atom": 90, "magnetic_order": "none"}, "run_times": {"this_property": ["Our DFT code, r²SCAN single point with Bader charges (12 atoms, 480 k-points): 16 s on 16 vCPUs (AMD EPYC)."]}}